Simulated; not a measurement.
{"formula": "Y5Co2Au", "space_group": "I4/mcm", "property": "a calculation that gave no result", "of": {"calculation": "a Mössbauer calculation", "settings": {"element": "Au"}}, "method": {"name": "a Mössbauer calculation, for the crystal as relaxed in r²SCAN", "program": "dft"}, "notes": ["The remaining notes are on the crystal's structure and ground state.", "r²SCAN puts the magnetic metals Cr, Fe and Co too low in energy beside many of their compounds, so one that has been made can seem unstable, most of all where that element is among its competing phases.", "r²SCAN can give a metal moments that are too large, or that the real one lacks, and can choose the wrong order."], "caution": "The crystal's structure or ground state is in some doubt; see the notes after the results.", "structure": {"cell": {"a": 7.314, "c": 14.276}, "sites": [["Y", "4c", 0, 0, 0], ["Y", "16l", 0.1749, 0.6749, 0.1396], ["Co", "8h", 0.3926, 0.8926, 0], ["Au", "4a", 0, 0, 0.25]], "relaxed_in": "r²SCAN", "starting_structure": "a calculated one from the Alexandria database"}, "ground_state": {"method": "r²SCAN", "program": "dft", "energy_above_hull_meV_per_atom": 36, "magnetic_order": "antiferromagnetic"}, "notes_on_the_results": {"notes": ["The electrons settled in another state when they were calculated again.", "The remaining notes are on the crystal's structure and ground state.", "In its magnetic order, a distortion strains the crystal by up to 0.2%, which is averaged out in the structure that is given."]}, "run_times": {"this_calculation": ["r²SCAN single point with electric field gradients, 3 runs (32 atoms, 128 k-points, spin-polarised, 800 eV cutoff): 23 to 37 min each on 16 vCPUs, summing to 94 min."]}}